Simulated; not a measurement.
{"material": "amorphous Zn₀.₉Ta₀.₁O₀.₇N₀.₃ on GaN", "family": "amorphous insulators on GaN and silicon carbide", "design": {"channel": "GaN", "host": "Zn", "guest": "Ta", "share": 0.1, "nitrogen": 0.3}, "what": "one periodic stack of amorphous Zn₀.₉Ta₀.₁O₀.₇N₀.₃ and GaN(0001), with two interfaces", "formula": "Ga120Ta7Zn63H18N143O55", "method": "Quenched from the melt with the learned potential PET-MAD, and partly relaxed in r²SCAN with the channel's inner planes held. The barriers use this stack's line-up, HSE06 edges for the channel, and dielectric-dependent PBE0 edges for the vibrating glass. The channel is two mirrored halves, whose backs are capped with hydrogen and face each other across a gap.", "check_against_measurements": {"summary": "Barriers for holes were compared with 18 photoemission values from three groups, mostly of simple oxides on GaN. A change of insulator within one group's values was 0.63 eV off, against 1.03 eV for predicting no change, but among the metal oxides alone it was hardly better than predicting no change. Barriers for electrons failed the same check (1.6 eV off, no better than no change), and oxynitrides, the interface's own dipole and the other properties are unchecked.", "properties": {"barrier for holes": {"bar": "missed, with an error in a change of 0.63 eV, where 0.5 was allowed and predicting no change gives 1.03", "least_change_taken_as_resolved": "0.65 eV"}}, "failed": {"barrier for electrons": "an error in a change of 1.63 eV, against a bar of 0.50 and 1.60 for predicting no change"}}, "known_limit": "Against 12 measured cases on GaN and SiC, ten of this method's conduction edges were within about 0.8 eV, as often high as low. MgO's was about 3 eV too low, and that of an oxide of Al and Ti 1.5 eV too high. So a change in the barrier for electrons between insulators was no better than predicting none.", "caveats": ["By our own rule, a cell is partly crystallised if its cations' strongest Bragg peak is over half a perfect crystal's. Glassy ones have 0.15 to 0.4 of it, and some lie between.", "The hybrid's gaps of these glasses can miss those of real films by about 2 eV either way. Silica's is 9.9 eV against a measured 8.9 (Afanas'ev and Stesmans, 2000), and MgO's barriers on GaN are 2.3 eV for holes and 0.1 for electrons, against a measured 1.2 and 2.8 (Supardan and colleagues, 2019)."], "against_photoemission": "This very pair wasn't compared. In the check's ZnO on GaN, the barrier for holes is 0.71 eV below one group's measured value. Nitrogen moves the valence edge, and this design may miss by another amount.", "quench_ps": 14.1, "partly_crystallised": false, "strongest_bragg_peak_of_the_cations": 0.324, "barriers_ev": {"electrons": -0.421, "holes": -0.135}, "r2scan_gap_at_one_k_point_ev": 1.224, "largest_force_left_ev_angstrom": 0.098, "structure_from_learned_potential": {"lattice_angstrom": [[9.567, 5.524, 0.0], [-9.567, 5.524, 0.0], [0.0, 0.0, 49.129]], "sites_fractional": [["Ga", 0.0022, 0.4999, 0.5713], ["Ga", 0.173, 0.8358, 0.5728], ["Ga", 0.008, 0.003, 0.5701], ["Ga", 0.1687, 0.3336, 0.5704], ["Ga", 0.3354, 0.6682, 0.5701], ["Ga", 0.3357, 0.171, 0.571], ["Ga", 0.5033, 0.5091, 0.5704], ["Ga", 0.6734, 0.8364, 0.5691], ["Ga", 0.5034, 0.0031, 0.5725], ["Ga", 0.673, 0.3374, 0.5703], ["Ga", 0.8353, 0.6702, 0.5695], ["Ga", 0.8353, 0.165, 0.5706], ["N", 0.1685, 0.6681, 0.5587], ["N", 0.3377, 0.0026, 0.559], ["N", 0.1711, 0.1703, 0.5567], ["N", 0.334, 0.5021, 0.5572], ["N", 0.5033, 0.837, 0.5587], ["N", 0.5053, 0.3394, 0.5583], ["N", 0.6699, 0.6698, 0.5565], ["N", 0.8396, 0.002, 0.5572], ["N", 0.6683, 0.1675, 0.5586], ["N", 0.838, 0.5033, 0.5579], ["N", 0.0066, 0.8344, 0.5581], ["N", 0.0009, 0.3334, 0.5581], ["Ga", 0.1665, 0.667, 0.5185], ["Ga", 0.3337, 0.0001, 0.5188], ["Ga", 0.1674, 0.1673, 0.5177], ["Ga", 0.3333, 0.5, 0.5178], ["Ga", 0.5003, 0.8341, 0.5183], ["Ga", 0.5005, 0.3341, 0.5184], ["Ga", 0.6668, 0.6667, 0.5174], ["Ga", 0.8346, 0.0006, 0.5178], ["Ga", 0.6665, 0.1664, 0.5184], ["Ga", 0.834, 0.5003, 0.5181], ["Ga", 0.0014, 0.8337, 0.5183], ["Ga", 0.0002, 0.3334, 0.5183], ["N", 0.0, 0.5, 0.5052], ["N", 0.1667, 0.8333, 0.5052], ["N", 0.0, 0.0, 0.5052], ["N", 0.1667, 0.3333, 0.5052], ["N", 0.3333, 0.6667, 0.5052], ["N", 0.3333, 0.1667, 0.5052], ["N", 0.5, 0.5, 0.5052], ["N", 0.6667, 0.8333, 0.5052], ["N", 0.5, 0.0, 0.5052], ["N", 0.6667, 0.3333, 0.5052], ["N", 0.8333, 0.6667, 0.5052], ["N", 0.8333, 0.1667, 0.5052], ["Ga", 0.0, 0.5, 0.4654], ["Ga", 0.1667, 0.8333, 0.4654], ["Ga", 0.0, 0.0, 0.4654], ["Ga", 0.1667, 0.3333, 0.4654], ["Ga", 0.3333, 0.6667, 0.4654], ["Ga", 0.3333, 0.1667, 0.4654], ["Ga", 0.5, 0.5, 0.4654], ["Ga", 0.6667, 0.8333, 0.4654], ["Ga", 0.5, 0.0, 0.4654], ["Ga", 0.6667, 0.3333, 0.4654], ["Ga", 0.8333, 0.6667, 0.4654], ["Ga", 0.8333, 0.1667, 0.4654], ["N", 0.1667, 0.6667, 0.4523], ["N", 0.3333, 1.0, 0.4523], ["N", 0.1667, 0.1667, 0.4523], ["N", 0.3333, 0.5, 0.4523], ["N", 0.5, 0.8333, 0.4523], ["N", 0.5, 0.3333, 0.4523], ["N", 0.6667, 0.6667, 0.4523], ["N", 0.8333, 1.0, 0.4523], ["N", 0.6667, 0.1667, 0.4523], ["N", 0.8333, 0.5, 0.4523], ["N", 0.0, 0.8333, 0.4523], ["N", 1.0, 0.3333, 0.4523], ["Ga", 0.1667, 0.6667, 0.4125], ["Ga", 0.3333, 1.0, 0.4125], ["Ga", 0.1667, 0.1667, 0.4125], ["Ga", 0.3333, 0.5, 0.4125], ["Ga", 0.5, 0.8333, 0.4125], ["Ga", 0.5, 0.3333, 0.4125], ["Ga", 0.6667, 0.6667, 0.4125], ["Ga", 0.8333, 1.0, 0.4125], ["Ga", 0.6667, 0.1667, 0.4125], ["Ga", 0.8333, 0.5, 0.4125], ["Ga", 0.0, 0.8333, 0.4125], ["Ga", 1.0, 0.3333, 0.4125], ["N", 0.0, 0.5, 0.3995], ["N", 0.1667, 0.8333, 0.3995], ["N", 0.0, 0.0, 0.3995], ["N", 0.1667, 0.3333, 0.3995], ["N", 0.3333, 0.6667, 0.3995], ["N", 0.3333, 0.1667, 0.3995], ["N", 0.5, 0.5, 0.3995], ["N", 0.6667, 0.8333, 0.3995], ["N", 0.5, 0.0, 0.3995], ["N", 0.6667, 0.3333, 0.3995], ["N", 0.8333, 0.6667, 0.3995], ["N", 0.8333, 0.1667, 0.3995], ["Ga", 0.0, 0.5, 0.3596], ["Ga", 0.1667, 0.8333, 0.3596], ["Ga", 0.0, 0.0, 0.3596], ["Ga", 0.1667, 0.3333, 0.3596], ["Ga", 0.3333, 0.6667, 0.3596], ["Ga", 0.3333, 0.1667, 0.3596], ["Ga", 0.5, 0.5, 0.3596], ["Ga", 0.6667, 0.8333, 0.3596], ["Ga", 0.5, 0.0, 0.3596], ["Ga", 0.6667, 0.3333, 0.3596], ["Ga", 0.8333, 0.6667, 0.3596], ["Ga", 0.8333, 0.1667, 0.3596], ["N", 0.1667, 0.6667, 0.3466], ["N", 0.3333, 1.0, 0.3466], ["N", 0.1667, 0.1667, 0.3466], ["N", 0.3333, 0.5, 0.3466], ["N", 0.5, 0.8333, 0.3466], ["N", 0.5, 0.3333, 0.3466], ["N", 0.6667, 0.6667, 0.3466], ["N", 0.8333, 1.0, 0.3466], ["N", 0.6667, 0.1667, 0.3466], ["N", 0.8333, 0.5, 0.3466], ["N", 0.0, 0.8333, 0.3466], ["N", 1.0, 0.3333, 0.3466], ["H", 0.3333, 1.0, 0.3259], ["H", 0.1667, 0.1667, 0.3259], ["H", 0.3333, 0.5, 0.3259], ["H", 0.5, 0.8333, 0.3259], ["H", 0.6667, 0.6667, 0.3259], ["H", 0.6667, 0.1667, 0.3259], ["H", 0.8333, 0.5, 0.3259], ["H", 0.0, 0.8333, 0.3259], ["H", 1.0, 0.3333, 0.3259], ["Ga", 0.9991, 0.5011, 0.0016], ["Ga", 0.1673, 0.8344, 0.0004], ["Ga", 0.9985, 0.001, 0.9963], ["Ga", 0.1708, 0.338, 0.9991], ["Ga", 0.3353, 0.6693, 0.0005], ["Ga", 0.3277, 0.1618, 0.0001], ["Ga", 0.5014, 0.4978, 0.9983], ["Ga", 0.6663, 0.8328, 0.0006], ["Ga", 0.4987, 0.0006, 0.0002], ["Ga", 0.6642, 0.3328, 0.002], ["Ga", 0.8378, 0.6689, 0.0017], ["Ga", 0.839, 0.1695, 0.9974], ["N", 0.1672, 0.668, 0.0131], ["N", 0.3325, 0.9995, 0.0135], ["N", 0.164, 0.1677, 0.0119], ["N", 0.3365, 0.5024, 0.0126], ["N", 0.5007, 0.8353, 0.0133], ["N", 0.4952, 0.3295, 0.0131], ["N", 0.6671, 0.6655, 0.013], ["N", 0.834, 0.0016, 0.0121], ["N", 0.6696, 0.1667, 0.0126], ["N", 0.832, 0.4991, 0.014], ["N", 0.0031, 0.8384, 0.0128], ["N", 0.0026, 0.3348, 0.0125], ["Ga", 0.1671, 0.6672, 0.053], ["Ga", 0.3335, 0.0002, 0.053], ["Ga", 0.1656, 0.1664, 0.0521], ["Ga", 0.3339, 0.5, 0.0525], ["Ga", 0.5004, 0.8338, 0.053], ["Ga", 0.4989, 0.333, 0.0528], ["Ga", 0.6662, 0.6662, 0.0527], ["Ga", 0.8342, 0.0008, 0.052], ["Ga", 0.6678, 0.1662, 0.0525], ["Ga", 0.8332, 0.5, 0.0535], ["Ga", 0.0008, 0.8352, 0.0526], ["Ga", 0.0001, 0.3326, 0.0525], ["N", 0.0, 0.5, 0.0659], ["N", 0.1667, 0.8333, 0.0659], ["N", 0.0, 0.0, 0.0659], ["N", 0.1667, 0.3333, 0.0659], ["N", 0.3333, 0.6667, 0.0659], ["N", 0.3333, 0.1667, 0.0659], ["N", 0.5, 0.5, 0.0659], ["N", 0.6667, 0.8333, 0.0659], ["N", 0.5, 0.0, 0.0659], ["N", 0.6667, 0.3333, 0.0659], ["N", 0.8333, 0.6667, 0.0659], ["N", 0.8333, 0.1667, 0.0659], ["Ga", 0.0, 0.5, 0.1057], ["Ga", 0.1667, 0.8333, 0.1057], ["Ga", 0.0, 0.0, 0.1057], ["Ga", 0.1667, 0.3333, 0.1057], ["Ga", 0.3333, 0.6667, 0.1057], ["Ga", 0.3333, 0.1667, 0.1057], ["Ga", 0.5, 0.5, 0.1057], ["Ga", 0.6667, 0.8333, 0.1057], ["Ga", 0.5, 0.0, 0.1057], ["Ga", 0.6667, 0.3333, 0.1057], ["Ga", 0.8333, 0.6667, 0.1057], ["Ga", 0.8333, 0.1667, 0.1057], ["N", 0.1667, 0.6667, 0.1188], ["N", 0.3333, 1.0, 0.1188], ["N", 0.1667, 0.1667, 0.1188], ["N", 0.3333, 0.5, 0.1188], ["N", 0.5, 0.8333, 0.1188], ["N", 0.5, 0.3333, 0.1188], ["N", 0.6667, 0.6667, 0.1188], ["N", 0.8333, 1.0, 0.1188], ["N", 0.6667, 0.1667, 0.1188], ["N", 0.8333, 0.5, 0.1188], ["N", 0.0, 0.8333, 0.1188], ["N", 1.0, 0.3333, 0.1188], ["Ga", 0.1667, 0.6667, 0.1586], ["Ga", 0.3333, 1.0, 0.1586], ["Ga", 0.1667, 0.1667, 0.1586], ["Ga", 0.3333, 0.5, 0.1586], ["Ga", 0.5, 0.8333, 0.1586], ["Ga", 0.5, 0.3333, 0.1586], ["Ga", 0.6667, 0.6667, 0.1586], ["Ga", 0.8333, 1.0, 0.1586], ["Ga", 0.6667, 0.1667, 0.1586], ["Ga", 0.8333, 0.5, 0.1586], ["Ga", 0.0, 0.8333, 0.1586], ["Ga", 1.0, 0.3333, 0.1586], ["N", 0.0, 0.5, 0.1716], ["N", 0.1667, 0.8333, 0.1716], ["N", 0.0, 0.0, 0.1716], ["N", 0.1667, 0.3333, 0.1716], ["N", 0.3333, 0.6667, 0.1716], ["N", 0.3333, 0.1667, 0.1716], ["N", 0.5, 0.5, 0.1716], ["N", 0.6667, 0.8333, 0.1716], ["N", 0.5, 0.0, 0.1716], ["N", 0.6667, 0.3333, 0.1716], ["N", 0.8333, 0.6667, 0.1716], ["N", 0.8333, 0.1667, 0.1716], ["Ga", 0.0, 0.5, 0.2115], ["Ga", 0.1667, 0.8333, 0.2115], ["Ga", 0.0, 0.0, 0.2115], ["Ga", 0.1667, 0.3333, 0.2115], ["Ga", 0.3333, 0.6667, 0.2115], ["Ga", 0.3333, 0.1667, 0.2115], ["Ga", 0.5, 0.5, 0.2115], ["Ga", 0.6667, 0.8333, 0.2115], ["Ga", 0.5, 0.0, 0.2115], ["Ga", 0.6667, 0.3333, 0.2115], ["Ga", 0.8333, 0.6667, 0.2115], ["Ga", 0.8333, 0.1667, 0.2115], ["N", 0.1667, 0.6667, 0.2245], ["N", 0.3333, 1.0, 0.2245], ["N", 0.1667, 0.1667, 0.2245], ["N", 0.3333, 0.5, 0.2245], ["N", 0.5, 0.8333, 0.2245], ["N", 0.5, 0.3333, 0.2245], ["N", 0.6667, 0.6667, 0.2245], ["N", 0.8333, 1.0, 0.2245], ["N", 0.6667, 0.1667, 0.2245], ["N", 0.8333, 0.5, 0.2245], ["N", 0.0, 0.8333, 0.2245], ["N", 1.0, 0.3333, 0.2245], ["H", 0.3333, 1.0, 0.2453], ["H", 0.1667, 0.1667, 0.2453], ["H", 0.3333, 0.5, 0.2453], ["H", 0.5, 0.8333, 0.2453], ["H", 0.6667, 0.6667, 0.2453], ["H", 0.6667, 0.1667, 0.2453], ["H", 0.8333, 0.5, 0.2453], ["H", 0.0, 0.8333, 0.2453], ["H", 1.0, 0.3333, 0.2453], ["Zn", 0.5026, 0.3621, 0.6696], ["Zn", 0.9429, 0.4581, 0.8891], ["O", 0.1795, 0.8376, 0.9616], ["Zn", 0.8236, 0.4936, 0.9477], ["Zn", 0.81, 0.3632, 0.6831], ["Zn", 0.2966, 0.6744, 0.8928], ["O", 0.6762, 0.9312, 0.913], ["Zn", 0.7668, 0.1843, 0.8419], ["Zn", 0.0109, 0.3547, 0.9465], ["O", 0.6808, 0.3462, 0.6089], ["Zn", 0.167, 0.6591, 0.9451], ["Zn", 0.6693, 0.1661, 0.9536], ["O", 0.6253, 0.4136, 0.8664], ["N", 0.9513, 0.6456, 0.8713], ["Zn", 0.0075, 0.9867, 0.6765], ["O", 0.1992, 0.5245, 0.653], ["Zn", 0.1491, 0.3476, 0.677], ["O", 0.7882, 0.0829, 0.8111], ["Ta", 0.3344, 0.9856, 0.9381], ["N", 0.746, 0.5881, 0.8125], ["Zn", 0.6042, 0.9366, 0.7982], ["O", 0.1875, 0.836, 0.6112], ["Ta", 0.6003, 0.7812, 0.6925], ["Zn", 0.0334, 0.2897, 0.735], ["N", 0.1734, 0.3396, 0.6096], ["Zn", 0.7189, 0.7069, 0.7832], ["Ta", 0.3664, 0.6013, 0.7872], ["O", 0.1528, 0.9263, 0.9134], ["O", 0.1794, 0.109, 0.7367], ["N", 0.7591, 0.9601, 0.706], ["O", 0.3137, 0.1421, 0.9614], ["Zn", 0.8074, 0.5157, 0.7828], ["Zn", 0.6714, 0.4005, 0.8298], ["O", 0.351, 0.8497, 0.9173], ["N", 0.936, 0.4615, 0.7704], ["Zn", 0.512, 0.3559, 0.6171], ["O", 0.4703, 0.3127, 0.7074], ["N", 0.4213, 0.6112, 0.9058], ["Zn", 0.0121, 0.832, 0.6272], ["Zn", 0.9903, 0.8415, 0.9415], ["Zn", 0.0378, 0.2445, 0.8866], ["Zn", 0.1624, 0.0135, 0.8288], ["O", 0.6615, 0.521, 0.6518], ["Zn", 0.5133, 0.113, 0.7922], ["O", 0.3326, 0.3627, 0.6543], ["O", 0.8536, 0.2567, 0.7136], ["Zn", 0.9132, 0.6861, 0.8347], ["N", 0.8448, 0.1807, 0.9571], ["N", 0.547, 0.7287, 0.6536], ["Zn", 0.8693, 0.8995, 0.7312], ["N", 0.5059, 0.5322, 0.6093], ["O", 0.4388, 0.9436, 0.8155], ["O", 0.5066, 0.9998, 0.6122], ["O", 0.4147, 0.2088, 0.785], ["Zn", 0.9289, 0.0507, 0.7912], ["N", 0.5063, 0.4922, 0.9594], ["Zn", 0.2959, 0.2907, 0.7212], ["Zn", 0.6128, 0.7498, 0.8943], ["O", 0.7648, 0.4339, 0.9101], ["Ta", 0.3209, 0.4942, 0.6288], ["Zn", 0.8495, 0.2705, 0.7871], ["Zn", 0.1686, 0.9299, 0.7269], ["Zn", 0.323, 0.4248, 0.8986], ["O", 0.1806, 0.3556, 0.9602], ["Zn", 0.1246, 0.6268, 0.7689], ["O", 0.3378, 0.679, 0.9623], ["O", 0.6576, 0.3302, 0.9635], ["O", 0.1919, 0.0307, 0.6555], ["O", 0.9933, 0.4904, 0.6094], ["Zn", 0.5094, 0.8481, 0.9435], ["O", 0.4354, 0.1626, 0.9151], ["O", 0.5063, 0.181, 0.6573], ["O", 0.8235, 0.6739, 0.6072], ["O", 0.6934, 0.2623, 0.8114], ["Zn", 0.9813, 0.3171, 0.6268], ["N", 0.8896, 0.262, 0.8752], ["Zn", 0.3472, 0.0285, 0.629], ["O", 0.7978, 0.7134, 0.9167], ["Zn", 0.511, 0.8335, 0.6247], ["O", 0.9912, 0.6692, 0.6506], ["O", 0.8226, 0.2588, 0.6553], ["O", 0.2758, 0.7776, 0.863], ["O", 0.9962, 0.5091, 0.9635], ["Zn", 0.2437, 0.7741, 0.8232], ["N", 0.6958, 0.6975, 0.8653], ["N", 0.0302, 0.0123, 0.6083], ["N", 0.3197, 0.6819, 0.7567], ["O", 0.8429, 0.8375, 0.6505], ["Ta", 0.7699, 0.5991, 0.8858], ["N", 0.8765, 0.8765, 0.7697], ["O", 0.224, 0.6031, 0.8083], ["O", 0.0873, 0.8172, 0.816], ["O", 0.5581, 0.7399, 0.7936], ["Zn", 0.4378, 0.1149, 0.6929], ["O", 0.4379, 0.7579, 0.7074], ["Zn", 0.0167, 0.8323, 0.779], ["O", 0.6581, 0.8224, 0.9625], ["O", 0.9113, 0.172, 0.7615], ["Zn", 0.8613, 0.0058, 0.6244], ["Zn", 0.6491, 0.4904, 0.7198], ["Zn", 0.7391, 0.0951, 0.8932], ["Zn", 0.4083, 0.8733, 0.7413], ["Zn", 0.4218, 0.9782, 0.856], ["Ta", 0.6738, 0.6804, 0.6338], ["Zn", 0.4897, 0.3938, 0.7743], ["Zn", 0.3026, 0.5772, 0.7244], ["Zn", 0.6612, 0.1791, 0.6305], ["Zn", 0.8607, 0.1337, 0.683], ["Zn", 0.3678, 0.5347, 0.946], ["Zn", 0.8834, 0.4475, 0.734], ["N", 0.4894, 0.0065, 0.961], ["N", 0.3386, 0.1848, 0.6094], ["Zn", 0.8221, 0.997, 0.9456], ["Zn", 0.677, 0.6597, 0.9495], ["O", 0.3372, 0.6663, 0.6087], ["N", 0.1964, 0.3897, 0.7139], ["O", 0.3517, 0.9688, 0.716], ["N", 0.0221, 0.1605, 0.6594], ["Zn", 0.6002, 0.2639, 0.8909], ["Zn", 0.2606, 0.3097, 0.8167], ["Zn", 0.7386, 0.0765, 0.7373], ["Zn", 0.1469, 0.1735, 0.9429], ["O", 0.1346, 0.8004, 0.7569], ["Zn", 0.5815, 0.593, 0.8368], ["O", 0.9897, 0.8607, 0.7046], ["O", 0.4041, 0.4871, 0.8207], ["N", 0.1234, 0.1314, 0.807], ["O", 0.6244, 0.6432, 0.7064], ["N", 0.1874, 0.2384, 0.9021], ["Zn", 0.8402, 0.5187, 0.6272], ["Zn", 0.2197, 0.1339, 0.7736], ["Zn", 0.4829, 0.3158, 0.9479], ["O", 0.6594, 0.526, 0.7589], ["O", 0.8525, 0.6681, 0.964], ["O", 0.3379, 0.4352, 0.769], ["O", 0.1084, 0.5319, 0.9127], ["Zn", 0.2472, 0.1107, 0.8917], ["Ta", 0.1707, 0.1559, 0.6309], ["Zn", 0.931, 0.681, 0.6873], ["N", 0.8183, 0.5048, 0.7043], ["Zn", 0.1336, 0.8124, 0.8806], ["O", 0.6836, 0.8388, 0.6069], ["O", 0.8253, 0.15, 0.6083], ["N", 0.9936, 0.0029, 0.9574], ["Zn", 0.1444, 0.652, 0.6313], ["O", 0.6005, 0.1134, 0.8694], ["O", 0.5784, 0.0159, 0.7619], ["O", 0.2605, 0.0174, 0.8602]]}, "structure_after_r2scan": {"lattice_angstrom": [[9.567, 5.524, 0.0], [-9.567, 5.524, 0.0], [0.0, 0.0, 49.129]], "sites_fractional": [["Ga", 0.9994, 0.4979, 0.5717], ["Ga", 0.1701, 0.8336, 0.5733], ["Ga", 0.0048, 0.0008, 0.5705], ["Ga", 0.1656, 0.3315, 0.5708], ["Ga", 0.3326, 0.6663, 0.5706], ["Ga", 0.3326, 0.1691, 0.5716], ["Ga", 0.5004, 0.5081, 0.5708], ["Ga", 0.6707, 0.8344, 0.5695], ["Ga", 0.5006, 0.0009, 0.5729], ["Ga", 0.6702, 0.3355, 0.5707], ["Ga", 0.8322, 0.6681, 0.5698], ["Ga", 0.8322, 0.1628, 0.5709], ["N", 0.1659, 0.6664, 0.5589], ["N", 0.335, 0.0009, 0.5593], ["N", 0.1684, 0.1684, 0.557], ["N", 0.331, 0.5003, 0.5574], ["N", 0.5008, 0.8351, 0.5589], ["N", 0.5026, 0.3379, 0.5586], ["N", 0.6675, 0.6683, 0.5566], ["N", 0.8369, 0.0002, 0.5574], ["N", 0.6656, 0.1658, 0.5587], ["N", 0.8354, 0.5016, 0.5581], ["N", 0.0039, 0.8324, 0.5584], ["N", 0.9983, 0.3318, 0.5583], ["Ga", 0.1662, 0.6669, 0.5187], ["Ga", 0.3335, 1.0, 0.519], ["Ga", 0.1671, 0.1672, 0.518], ["Ga", 0.3329, 0.4998, 0.518], ["Ga", 0.4999, 0.834, 0.5185], ["Ga", 0.5002, 0.334, 0.5187], ["Ga", 0.6666, 0.6666, 0.5175], ["Ga", 0.8344, 0.0004, 0.518], ["Ga", 0.6661, 0.1662, 0.5186], ["Ga", 0.8338, 0.5002, 0.5183], ["Ga", 0.0012, 0.8334, 0.5185], ["Ga", 0.0, 0.3333, 0.5185], ["N", 0.0, 0.5, 0.5052], ["N", 0.1667, 0.8333, 0.5052], ["N", 0.0, 0.0, 0.5052], ["N", 0.1667, 0.3333, 0.5052], ["N", 0.3333, 0.6667, 0.5052], ["N", 0.3333, 0.1667, 0.5052], ["N", 0.5, 0.5, 0.5052], ["N", 0.6667, 0.8333, 0.5052], ["N", 0.5, 0.0, 0.5052], ["N", 0.6667, 0.3333, 0.5052], ["N", 0.8333, 0.6667, 0.5052], ["N", 0.8333, 0.1667, 0.5052], ["Ga", 0.0, 0.5, 0.4654], ["Ga", 0.1667, 0.8333, 0.4654], ["Ga", 0.0, 0.0, 0.4654], ["Ga", 0.1667, 0.3333, 0.4654], ["Ga", 0.3333, 0.6667, 0.4654], ["Ga", 0.3333, 0.1667, 0.4654], ["Ga", 0.5, 0.5, 0.4654], ["Ga", 0.6667, 0.8333, 0.4654], ["Ga", 0.5, 0.0, 0.4654], ["Ga", 0.6667, 0.3333, 0.4654], ["Ga", 0.8333, 0.6667, 0.4654], ["Ga", 0.8333, 0.1667, 0.4654], ["N", 0.1667, 0.6667, 0.4523], ["N", 0.3333, 1.0, 0.4523], ["N", 0.1667, 0.1667, 0.4523], ["N", 0.3333, 0.5, 0.4523], ["N", 0.5, 0.8333, 0.4523], ["N", 0.5, 0.3333, 0.4523], ["N", 0.6667, 0.6667, 0.4523], ["N", 0.8333, 1.0, 0.4523], ["N", 0.6667, 0.1667, 0.4523], ["N", 0.8333, 0.5, 0.4523], ["N", 0.0, 0.8333, 0.4523], ["N", 1.0, 0.3333, 0.4523], ["Ga", 0.1667, 0.6667, 0.4125], ["Ga", 0.3333, 1.0, 0.4125], ["Ga", 0.1667, 0.1667, 0.4125], ["Ga", 0.3333, 0.5, 0.4125], ["Ga", 0.5, 0.8333, 0.4125], ["Ga", 0.5, 0.3333, 0.4125], ["Ga", 0.6667, 0.6667, 0.4125], ["Ga", 0.8333, 1.0, 0.4125], ["Ga", 0.6667, 0.1667, 0.4125], ["Ga", 0.8333, 0.5, 0.4125], ["Ga", 0.0, 0.8333, 0.4125], ["Ga", 1.0, 0.3333, 0.4125], ["N", 0.0, 0.5, 0.3995], ["N", 0.1667, 0.8333, 0.3995], ["N", 0.0, 0.0, 0.3995], ["N", 0.1667, 0.3333, 0.3995], ["N", 0.3333, 0.6667, 0.3995], ["N", 0.3333, 0.1667, 0.3995], ["N", 0.5, 0.5, 0.3995], ["N", 0.6667, 0.8333, 0.3995], ["N", 0.5, 0.0, 0.3995], ["N", 0.6667, 0.3333, 0.3995], ["N", 0.8333, 0.6667, 0.3995], ["N", 0.8333, 0.1667, 0.3995], ["Ga", 0.0, 0.5, 0.3596], ["Ga", 0.1667, 0.8333, 0.3596], ["Ga", 0.0, 0.0, 0.3596], ["Ga", 0.1667, 0.3333, 0.3596], ["Ga", 0.3333, 0.6667, 0.3596], ["Ga", 0.3333, 0.1667, 0.3596], ["Ga", 0.5, 0.5, 0.3596], ["Ga", 0.6667, 0.8333, 0.3596], ["Ga", 0.5, 0.0, 0.3596], ["Ga", 0.6667, 0.3333, 0.3596], ["Ga", 0.8333, 0.6667, 0.3596], ["Ga", 0.8333, 0.1667, 0.3596], ["N", 0.1667, 0.6667, 0.3466], ["N", 0.3333, 1.0, 0.3466], ["N", 0.1667, 0.1667, 0.3466], ["N", 0.3333, 0.5, 0.3466], ["N", 0.5, 0.8333, 0.3466], ["N", 0.5, 0.3333, 0.3466], ["N", 0.6667, 0.6667, 0.3466], ["N", 0.8333, 1.0, 0.3466], ["N", 0.6667, 0.1667, 0.3466], ["N", 0.8333, 0.5, 0.3466], ["N", 0.0, 0.8333, 0.3466], ["N", 1.0, 0.3333, 0.3466], ["H", 0.3333, 1.0, 0.3259], ["H", 0.1667, 0.1667, 0.3259], ["H", 0.3333, 0.5, 0.3259], ["H", 0.5, 0.8333, 0.3259], ["H", 0.6667, 0.6667, 0.3259], ["H", 0.6667, 0.1667, 0.3259], ["H", 0.8333, 0.5, 0.3259], ["H", 0.0, 0.8333, 0.3259], ["H", 1.0, 0.3333, 0.3259], ["Ga", 0.9979, 0.5004, 0.0016], ["Ga", 0.1666, 0.8338, 0.0006], ["Ga", 0.9974, 1.0, 0.9965], ["Ga", 0.1695, 0.3372, 0.999], ["Ga", 0.3341, 0.6683, 0.0007], ["Ga", 0.3265, 0.1605, 0.0002], ["Ga", 0.5002, 0.4966, 0.9985], ["Ga", 0.665, 0.8318, 0.0007], ["Ga", 0.4978, 0.9998, 0.0], ["Ga", 0.6631, 0.3317, 0.0019], ["Ga", 0.8367, 0.6682, 0.0017], ["Ga", 0.8382, 0.1696, 0.9973], ["N", 0.1663, 0.6672, 0.0133], ["N", 0.3319, 0.9988, 0.0137], ["N", 0.1632, 0.1671, 0.012], ["N", 0.3355, 0.5015, 0.0127], ["N", 0.4996, 0.8345, 0.0133], ["N", 0.4942, 0.3283, 0.0132], ["N", 0.6663, 0.6648, 0.0131], ["N", 0.8329, 0.0011, 0.0121], ["N", 0.6687, 0.1659, 0.0127], ["N", 0.8309, 0.4983, 0.0141], ["N", 0.0024, 0.8376, 0.0129], ["N", 0.0018, 0.3343, 0.0126], ["Ga", 0.167, 0.6671, 0.053], ["Ga", 0.3335, 0.0001, 0.0531], ["Ga", 0.1655, 0.1664, 0.052], ["Ga", 0.3336, 0.4998, 0.0524], ["Ga", 0.5002, 0.8338, 0.0529], ["Ga", 0.4987, 0.3328, 0.0528], ["Ga", 0.6661, 0.6661, 0.0527], ["Ga", 0.834, 0.0008, 0.0519], ["Ga", 0.6676, 0.1661, 0.0524], ["Ga", 0.833, 0.4998, 0.0534], ["Ga", 0.0007, 0.8351, 0.0526], ["Ga", 0.0, 0.3325, 0.0524], ["N", 0.0, 0.5, 0.0659], ["N", 0.1667, 0.8333, 0.0659], ["N", 0.0, 0.0, 0.0659], ["N", 0.1667, 0.3333, 0.0659], ["N", 0.3333, 0.6667, 0.0659], ["N", 0.3333, 0.1667, 0.0659], ["N", 0.5, 0.5, 0.0659], ["N", 0.6667, 0.8333, 0.0659], ["N", 0.5, 0.0, 0.0659], ["N", 0.6667, 0.3333, 0.0659], ["N", 0.8333, 0.6667, 0.0659], ["N", 0.8333, 0.1667, 0.0659], ["Ga", 0.0, 0.5, 0.1057], ["Ga", 0.1667, 0.8333, 0.1057], ["Ga", 0.0, 0.0, 0.1057], ["Ga", 0.1667, 0.3333, 0.1057], ["Ga", 0.3333, 0.6667, 0.1057], ["Ga", 0.3333, 0.1667, 0.1057], ["Ga", 0.5, 0.5, 0.1057], ["Ga", 0.6667, 0.8333, 0.1057], ["Ga", 0.5, 0.0, 0.1057], ["Ga", 0.6667, 0.3333, 0.1057], ["Ga", 0.8333, 0.6667, 0.1057], ["Ga", 0.8333, 0.1667, 0.1057], ["N", 0.1667, 0.6667, 0.1188], ["N", 0.3333, 1.0, 0.1188], ["N", 0.1667, 0.1667, 0.1188], ["N", 0.3333, 0.5, 0.1188], ["N", 0.5, 0.8333, 0.1188], ["N", 0.5, 0.3333, 0.1188], ["N", 0.6667, 0.6667, 0.1188], ["N", 0.8333, 1.0, 0.1188], ["N", 0.6667, 0.1667, 0.1188], ["N", 0.8333, 0.5, 0.1188], ["N", 0.0, 0.8333, 0.1188], ["N", 1.0, 0.3333, 0.1188], ["Ga", 0.1667, 0.6667, 0.1586], ["Ga", 0.3333, 1.0, 0.1586], ["Ga", 0.1667, 0.1667, 0.1586], ["Ga", 0.3333, 0.5, 0.1586], ["Ga", 0.5, 0.8333, 0.1586], ["Ga", 0.5, 0.3333, 0.1586], ["Ga", 0.6667, 0.6667, 0.1586], ["Ga", 0.8333, 1.0, 0.1586], ["Ga", 0.6667, 0.1667, 0.1586], ["Ga", 0.8333, 0.5, 0.1586], ["Ga", 0.0, 0.8333, 0.1586], ["Ga", 1.0, 0.3333, 0.1586], ["N", 0.0, 0.5, 0.1716], ["N", 0.1667, 0.8333, 0.1716], ["N", 0.0, 0.0, 0.1716], ["N", 0.1667, 0.3333, 0.1716], ["N", 0.3333, 0.6667, 0.1716], ["N", 0.3333, 0.1667, 0.1716], ["N", 0.5, 0.5, 0.1716], ["N", 0.6667, 0.8333, 0.1716], ["N", 0.5, 0.0, 0.1716], ["N", 0.6667, 0.3333, 0.1716], ["N", 0.8333, 0.6667, 0.1716], ["N", 0.8333, 0.1667, 0.1716], ["Ga", 0.0, 0.5, 0.2115], ["Ga", 0.1667, 0.8333, 0.2115], ["Ga", 0.0, 0.0, 0.2115], ["Ga", 0.1667, 0.3333, 0.2115], ["Ga", 0.3333, 0.6667, 0.2115], ["Ga", 0.3333, 0.1667, 0.2115], ["Ga", 0.5, 0.5, 0.2115], ["Ga", 0.6667, 0.8333, 0.2115], ["Ga", 0.5, 0.0, 0.2115], ["Ga", 0.6667, 0.3333, 0.2115], ["Ga", 0.8333, 0.6667, 0.2115], ["Ga", 0.8333, 0.1667, 0.2115], ["N", 0.1667, 0.6667, 0.2245], ["N", 0.3333, 1.0, 0.2245], ["N", 0.1667, 0.1667, 0.2245], ["N", 0.3333, 0.5, 0.2245], ["N", 0.5, 0.8333, 0.2245], ["N", 0.5, 0.3333, 0.2245], ["N", 0.6667, 0.6667, 0.2245], ["N", 0.8333, 1.0, 0.2245], ["N", 0.6667, 0.1667, 0.2245], ["N", 0.8333, 0.5, 0.2245], ["N", 0.0, 0.8333, 0.2245], ["N", 1.0, 0.3333, 0.2245], ["H", 0.3333, 1.0, 0.2453], ["H", 0.1667, 0.1667, 0.2453], ["H", 0.3333, 0.5, 0.2453], ["H", 0.5, 0.8333, 0.2453], ["H", 0.6667, 0.6667, 0.2453], ["H", 0.6667, 0.1667, 0.2453], ["H", 0.8333, 0.5, 0.2453], ["H", 0.0, 0.8333, 0.2453], ["H", 1.0, 0.3333, 0.2453], ["Zn", 0.495, 0.3544, 0.6701], ["Zn", 0.9384, 0.4577, 0.8886], ["O", 0.1788, 0.8366, 0.9622], ["Zn", 0.8207, 0.492, 0.9477], ["Zn", 0.8012, 0.3565, 0.6833], ["Zn", 0.2931, 0.6688, 0.8933], ["O", 0.6729, 0.9279, 0.9134], ["Zn", 0.7593, 0.1797, 0.8426], ["Zn", 0.0098, 0.3568, 0.9448], ["O", 0.675, 0.3425, 0.6093], ["Zn", 0.1646, 0.6575, 0.9453], ["Zn", 0.6677, 0.1644, 0.9527], ["O", 0.6174, 0.4103, 0.8673], ["N", 0.9468, 0.6402, 0.8714], ["Zn", 0.9994, 0.9809, 0.6772], ["O", 0.195, 0.5217, 0.6536], ["Zn", 0.1411, 0.3437, 0.6776], ["O", 0.7801, 0.0749, 0.812], ["Ta", 0.3306, 0.9827, 0.938], ["N", 0.7399, 0.5792, 0.8128], ["Zn", 0.5966, 0.9254, 0.7992], ["O", 0.1815, 0.8321, 0.6118], ["Ta", 0.5932, 0.7751, 0.6934], ["Zn", 0.028, 0.2797, 0.7361], ["N", 0.1655, 0.3332, 0.6101], ["Zn", 0.7115, 0.696, 0.7831], ["Ta", 0.3565, 0.5875, 0.7894], ["O", 0.1488, 0.9207, 0.9138], ["O", 0.1679, 0.0995, 0.7371], ["N", 0.7523, 0.953, 0.7072], ["O", 0.3107, 0.1378, 0.9619], ["Zn", 0.7986, 0.5043, 0.7831], ["Zn", 0.6575, 0.3921, 0.8303], ["O", 0.3464, 0.8441, 0.9179], ["N", 0.9264, 0.4471, 0.7713], ["Zn", 0.5069, 0.3546, 0.6173], ["O", 0.4635, 0.3031, 0.7078], ["N", 0.4185, 0.6068, 0.9065], ["Zn", 0.0063, 0.8266, 0.6277], ["Zn", 0.9855, 0.8385, 0.9413], ["Zn", 0.0347, 0.2441, 0.8862], ["Zn", 0.1576, 0.0048, 0.8288], ["O", 0.6526, 0.515, 0.6523], ["Zn", 0.5043, 0.1029, 0.793], ["O", 0.3264, 0.3588, 0.6548], ["O", 0.8446, 0.2483, 0.714], ["Zn", 0.9112, 0.6751, 0.8341], ["N", 0.8448, 0.1811, 0.9571], ["N", 0.5424, 0.7255, 0.654], ["Zn", 0.8675, 0.8982, 0.7323], ["N", 0.4987, 0.5294, 0.6096], ["O", 0.4331, 0.9341, 0.8166], ["O", 0.5014, 0.9957, 0.6125], ["O", 0.4027, 0.1966, 0.786], ["Zn", 0.9203, 0.0413, 0.7924], ["N", 0.5036, 0.4887, 0.9597], ["Zn", 0.2875, 0.2793, 0.721], ["Zn", 0.6068, 0.7481, 0.8937], ["O", 0.7599, 0.4311, 0.9104], ["Ta", 0.3136, 0.4886, 0.6291], ["Zn", 0.8391, 0.2566, 0.7879], ["Zn", 0.1612, 0.921, 0.7272], ["Zn", 0.3204, 0.4209, 0.8977], ["O", 0.1774, 0.3529, 0.9604], ["Zn", 0.1151, 0.6122, 0.7678], ["O", 0.3349, 0.6754, 0.9627], ["O", 0.6554, 0.3279, 0.9638], ["O", 0.1838, 0.0258, 0.6563], ["O", 0.9878, 0.4858, 0.6098], ["Zn", 0.5068, 0.8454, 0.9435], ["O", 0.4297, 0.161, 0.9155], ["O", 0.4984, 0.1716, 0.6581], ["O", 0.8168, 0.6686, 0.6075], ["O", 0.6824, 0.2536, 0.8126], ["Zn", 0.9736, 0.3108, 0.6272], ["N", 0.8838, 0.2603, 0.8755], ["Zn", 0.3434, 0.0271, 0.63], ["O", 0.7937, 0.7077, 0.9168], ["Zn", 0.5059, 0.8288, 0.625], ["O", 0.983, 0.6629, 0.6512], ["O", 0.8141, 0.2521, 0.6557], ["O", 0.2714, 0.7702, 0.8636], ["O", 0.9934, 0.5081, 0.9638], ["Zn", 0.2393, 0.7644, 0.8236], ["N", 0.6945, 0.6986, 0.8653], ["N", 0.0228, 0.0063, 0.6088], ["N", 0.3138, 0.6711, 0.7584], ["O", 0.8376, 0.8321, 0.651], ["Ta", 0.7639, 0.596, 0.8855], ["N", 0.8697, 0.8683, 0.7709], ["O", 0.2165, 0.5894, 0.8105], ["O", 0.085, 0.8085, 0.816], ["O", 0.5495, 0.7268, 0.7958], ["Zn", 0.4336, 0.1092, 0.6945], ["O", 0.4317, 0.7525, 0.7082], ["Zn", 0.0113, 0.8233, 0.7792], ["O", 0.6555, 0.8197, 0.9628], ["O", 0.9039, 0.1606, 0.762], ["Zn", 0.8543, 0.001, 0.625], ["Zn", 0.6427, 0.4846, 0.7203], ["Zn", 0.737, 0.0929, 0.8938], ["Zn", 0.3983, 0.8629, 0.7429], ["Zn", 0.4171, 0.9703, 0.857], ["Ta", 0.6684, 0.6764, 0.6343], ["Zn", 0.4796, 0.3798, 0.7743], ["Zn", 0.2971, 0.5696, 0.7256], ["Zn", 0.6534, 0.1743, 0.631], ["Zn", 0.8522, 0.1268, 0.6836], ["Zn", 0.3636, 0.5297, 0.9459], ["Zn", 0.8742, 0.4321, 0.7345], ["N", 0.4873, 0.004, 0.961], ["N", 0.333, 0.182, 0.6101], ["Zn", 0.8193, 0.9952, 0.9457], ["Zn", 0.6731, 0.6563, 0.9492], ["O", 0.3313, 0.6617, 0.6091], ["N", 0.1902, 0.3819, 0.7148], ["O", 0.3469, 0.9629, 0.7175], ["N", 0.0161, 0.1564, 0.6599], ["Zn", 0.5962, 0.2607, 0.8915], ["Zn", 0.2541, 0.302, 0.8176], ["Zn", 0.73, 0.0689, 0.7381], ["Zn", 0.1424, 0.1714, 0.9429], ["O", 0.1219, 0.7843, 0.7561], ["Zn", 0.5818, 0.5967, 0.8359], ["O", 0.9827, 0.8546, 0.7051], ["O", 0.3962, 0.4794, 0.8235], ["N", 0.1146, 0.1232, 0.8082], ["O", 0.6135, 0.6345, 0.707], ["N", 0.182, 0.2347, 0.9023], ["Zn", 0.8341, 0.5139, 0.6276], ["Zn", 0.2066, 0.1268, 0.7742], ["Zn", 0.4796, 0.3123, 0.9477], ["O", 0.648, 0.5156, 0.7594], ["O", 0.8497, 0.6665, 0.9643], ["O", 0.3216, 0.4172, 0.7722], ["O", 0.1004, 0.5209, 0.9138], ["Zn", 0.2388, 0.105, 0.8915], ["Ta", 0.1631, 0.1494, 0.6314], ["Zn", 0.9218, 0.6743, 0.6882], ["N", 0.8112, 0.4968, 0.7052], ["Zn", 0.1289, 0.8078, 0.8803], ["O", 0.6788, 0.8346, 0.6072], ["O", 0.8201, 0.1455, 0.6084], ["N", 0.9907, 0.0, 0.9578], ["Zn", 0.137, 0.6466, 0.6324], ["O", 0.5944, 0.1075, 0.8706], ["O", 0.5708, 0.0072, 0.7632], ["O", 0.253, 0.0079, 0.8607]]}, "definitions": "The barrier for holes is the channel's valence edge less the insulator's, and that for electrons is the insulator's conduction edge less the channel's. By our own rule, the glass's valence edge passes over one filled level for every 20 anions, which in oxides usually puts it 0.2 to 0.7 eV under the highest, and with nitrogen can put it further. Its conduction edge passes over up to as many empty levels that are spread over fewer than ten atoms.", "run_times": ["r²SCAN and HSE06 on the channel's crystal (4 atoms): 11 s on 16 vCPUs (Intel Xeon).", "melt, quench and vibrations of the glass with PET-MAD, 6 runs (140 atoms): 3,930 to 4,071 s each on 4 vCPUs (AMD EPYC).", "r²SCAN relaxation of the glass in the DFT code, 6 runs (140 atoms): 336 to 2,081 s each on 16 vCPUs (AMD EPYC, Intel Xeon).", "levels of the glass in the DFT code, once with HSE06 and twice with dielectric-dependent PBE0, 6 runs (140 atoms): 704 to 1,153 s each on 16 vCPUs (AMD EPYC).", "melt and quench of the insulator on the channel with PET-MAD, 10 runs (316 atoms): 930 to 1,971 s each on 16 vCPUs (AMD EPYC, Intel Xeon).", "r²SCAN relaxation of the stack in the DFT code, 10 runs (406 atoms): 478 to 844 s each on 16 vCPUs (AMD EPYC, Intel Xeon)."]}